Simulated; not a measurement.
{"formula": "Rh2PtAl", "space_group": "Cmmm", "property": "orbital make-up of the electronic states", "method": {"name": "r²SCAN, with Löwdin's projections of the states", "program": "our DFT code", "known_error": "In our tests on 61 crystals, our DFT code and VASP agreed within 0.05 eV on a centre and 1 point on a share nine times in ten, but another choice of orbitals often changes a share by 10 to 60% of itself, and typically moves a centre by 0.1 eV, or by 0.3 for an early metal's d and 0.7 for a metal's p."}, "notes": ["Our DFT code projects the states on free atoms' orbitals, made orthogonal by Löwdin's method, and our own script averages over energy, so counts and shares are approximate.", "A shell's centre is the mean energy of the middle 80% of its filled states, over all its element's atoms, and its marks are the means around their 10% and 90% points. Its count includes its share of the bonds, so a formally empty shell has one too.", "Energies are from the Fermi level, and states are counted down to −12 eV, or −17 for Al 3p. A shell may have gaps between its marks, so its centre is a mean and needn't be a level. Weight in a distant band can pull a mark far out, and the centre too.", "Densities of states are of both spins, and are converged to about 5%, except beside narrow peaks and in dips. Those at the Fermi level are averaged over about 0.1 eV, so beside a steep edge they take in its tail.", "The rest of the states lies in shells that aren't named, such as most elements' outer s, or in no orbital, as between the atoms. Most metals' empty p shells aren't projected on, so their neighbours' counts and shares take in part of that weight.", "These states are calculated without spin–orbit coupling, which would split Pt 5d."], "structure": {"cell": {"a": 5.521, "b": 7.297, "c": 2.787}, "sites": [["Rh", "4e", 0.25, 0.25, 0], ["Pt", "2c", 0.5, 0, 0.5], ["Al", "2d", 0, 0, 0.5]], "relaxed_in": "r²SCAN", "starting_structure": "a calculated one from the Alexandria database"}, "values": {"filled_shells": {"Rh 4d": {"electrons_per_atom": 8.3, "centre_eV": -2.7, "lower_mark_eV": -5.5, "upper_mark_eV": -0.7}, "Pt 5d": {"electrons_per_atom": 8.8, "centre_eV": -3.95, "lower_mark_eV": -6.1, "upper_mark_eV": -1.1}, "Al 3p": {"electrons_per_atom": 2.1, "centre_eV": -4.23, "lower_mark_eV": -7.2, "upper_mark_eV": -1.2}}, "states_at_the_fermi_level_per_eV_per_atom": 0.7, "mean_states_per_eV_per_atom_in_ranges_from_the_fermi_level": {"−1.5 to 0 eV": 1.18, "−0.3 to 0 eV": 0.7, "0 to 0.3 eV": 0.68, "0 to 1.5 eV": 0.51}, "shares_at_the_fermi_level_percent": {"Rh 4d": 58, "Pt 5d": 27, "Al 3p": 6, "the rest": 9}, "states_at_the_fermi_level_per_eV_per_atom_of_its_element": {"Rh 4d": 0.81, "Pt 5d": 0.75, "Al 3p": 0.18}}, "ground_state": {"method": "r²SCAN", "program": "our DFT code", "energy_above_hull_meV_per_atom": 74, "magnetic_order": "none"}, "notes_on_the_results": {"notes": ["Within 1.5 eV of the Fermi level the density of states, per eV and atom and averaged over about 0.1 eV, is highest (1.85) at −1.35 eV. Within 1.5 eV of the Fermi level it is lowest (0.29) at +1.30 eV."]}, "run_times": {"this_property": ["Our DFT code, r²SCAN single point with density of states (4 atoms, 832 k-points, 5,175-point k-mesh for the density of states): 38 s on 4 vCPUs (Intel Xeon)."]}}